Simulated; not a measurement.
{"formula": "PbAl2Si2O8", "space_group": "C2/c", "property": "electronic permittivity and Born charges", "method": {"name": "HSE06 perturbation theory, with the ions held, on the structure from r²SCAN", "program": "dft", "known_error": "In our tests of HSE06 on 19 crystals without moments, the electronic permittivity was typically 2% from the measured one, and at worst 35% too low."}, "notes": ["The indices and the reflectance, at normal incidence, hold well below the gap and above the vibrations, and the polarisability is by Clausius and Mossotti's relation. A single permittivity is a mean over directions, and the single index and the reflectance follow from the mean electronic permittivity. The principal indices are listed lowest first, and the birefringence is their spread.", "Tensors have x along a and y in the plane of a and b, and a Born tensor is that of the atom at its site's listed position, with a row for each direction of the field. An element's sites are numbered in the structure's order.", "The structure's stability wasn't tested in HSE06.", "The values leave out spin–orbit coupling.", "The remaining notes are on the crystal's structure and ground state.", "The gap in r²SCAN is typically 20 to 30% too narrow, by our tests.", "With spin–orbit coupling a gap in r²SCAN is usually too narrow, so it needn't be nearer the real one than the gap without."], "caution": "Some of these results are doubtful; see the notes after them.", "structure": {"cell": {"a": 13.255, "b": 13.115, "c": 8.39, "beta": 100.33}, "sites": [["Pb", "8f", 0.1738, 0.2421, 0.1927], ["Al", "8f", 0.077, 0.3696, 0.5223], ["Al", "8f", 0.1328, 0.0709, 0.8863], ["Si", "8f", 0.0737, 0.1365, 0.5096], ["Si", "8f", 0.1403, 0.4244, 0.9001], ["O", "8f", 0.051, 0.1308, 1.0037], ["O", "8f", 0.0567, 0.3709, 0.9946], ["O", "8f", 0.1009, 0.2491, 0.4446], ["O", "8f", 0.1154, 0.0596, 0.3861], ["O", "8f", 0.1263, 0.4541, 0.3972], ["O", "8f", 0.1278, 0.121, 0.6951], ["O", "8f", 0.1393, 0.3775, 0.7222], ["O", "8f", 0.2498, 0.3842, 0.0048]], "relaxed_in": "r²SCAN", "starting_structure": "a calculated one from the Materials Project"}, "values": {"electronic_permittivity": 2.79, "refractive_index": 1.67, "principal_refractive_indices": [1.663, 1.664, 1.685], "birefringence": 0.022, "reflectance_below_the_gap": 0.063, "electronic_polarisability_Å3_per_formula_unit": 16.0, "electronic_permittivity_tensor": [[2.78, 0, -0.03], [0, 2.77, 0], [-0.03, 0, 2.82]], "born_charges_e": [{"site": "Pb", "mean": 3.08, "tensor": [[3.03, 0.06, -0.29], [0.01, 2.85, -0.05], [-0.26, -0.01, 3.36]]}, {"site": "Al1", "mean": 2.81, "tensor": [[2.85, 0.02, 0.09], [0.25, 2.8, -0.19], [0.12, 0.24, 2.77]]}, {"site": "Al2", "mean": 2.77, "tensor": [[2.55, 0.19, 0.03], [0.19, 2.9, 0.1], [-0.09, 0.01, 2.85]]}, {"site": "Si1", "mean": 3.19, "tensor": [[3.34, 0.17, -0.04], [-0.24, 2.94, 0.12], [0.08, -0.3, 3.27]]}, {"site": "Si2", "mean": 3.1, "tensor": [[2.97, -0.25, -0.11], [-0.22, 3.31, -0.12], [-0.2, 0.05, 3.03]]}, {"site": "O1", "mean": -1.93, "tensor": [[-2.66, -0.09, -0.21], [-0.11, -1.54, -0.45], [-0.1, -0.52, -1.58]]}, {"site": "O2", "mean": -1.89, "tensor": [[-2.46, -0.07, 0], [-0.03, -1.68, 0.48], [0.11, 0.52, -1.54]]}, {"site": "O3", "mean": -1.92, "tensor": [[-1.57, -0.15, 0.64], [-0.07, -2.13, 0.01], [0.62, 0.07, -2.05]]}, {"site": "O4", "mean": -1.78, "tensor": [[-1.37, 0.27, 0.3], [0.28, -2.4, -0.23], [0.3, -0.13, -1.56]]}, {"site": "O5", "mean": -1.76, "tensor": [[-1.31, -0.35, 0.19], [-0.32, -2.62, 0.23], [0.19, 0.1, -1.36]]}, {"site": "O6", "mean": -1.86, "tensor": [[-1.48, -0.2, -0.28], [-0.09, -1.33, 0.24], [-0.33, 0.3, -2.76]]}, {"site": "O7", "mean": -1.84, "tensor": [[-1.57, 0.32, -0.14], [0.24, -1.38, -0.2], [-0.25, -0.28, -2.57]]}, {"site": "O8", "mean": -1.97, "tensor": [[-2.31, 0.08, -0.17], [0.11, -1.74, 0.07], [-0.19, -0.01, -1.87]]}]}, "ground_state": {"method": "r²SCAN", "program": "dft", "energy_above_hull_meV_per_atom": 0, "magnetic_order": "none"}, "notes_on_the_results": {"notes": ["Those differ slightly, which adds to the error of any difference between the runs, and can by itself fail a check.", "The field's k-mesh was a little too coarse. So HSE06's response is corrected by two thirds of the change that r²SCAN shows from that mesh to a converged one, since HSE06's electronic permittivity changed by about that share in our tests. Uncorrected, the mean electronic permittivity is 2.78.", "The remaining notes are on the crystal's structure and ground state.", "The ground state's band edges weren't searched for again with spin–orbit coupling, so its gap with that may be too wide."]}, "run_times": {"this_property": ["HSE06 single point (52 atoms, 4 k-points): 26 s on 16 vCPUs (Intel Xeon).", "HSE06 DFPT permittivity and Born charges with their ground state (52 atoms, 4 k-points): 16 min on 32 vCPUs (Intel Xeon).", "r²SCAN DFPT permittivity and Born charges with their ground state (52 atoms, 4 k-points): 3.2 min on 16 vCPUs (Intel Xeon).", "r²SCAN DFPT permittivity and Born charges with their ground state (52 atoms, 18 k-points, further k-points of its own for the field's response): 50 s on 16 vCPUs (Intel Xeon).", "Together these used 9.9 vCPU-hours."]}}